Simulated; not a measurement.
{"formula": "Sr2Zn2GeSi", "space_group": "P-6m2", "property": "band gap", "method": {"name": "HSE06, without phonons or spin–orbit coupling", "program": "dft", "known_error": "In our tests HSE06 closed several narrow gaps, of up to 0.3 eV, and an optical one of 0.75 eV. A zero can also be false where the real crystal has a lower symmetry."}, "structure": {"cell": {"a": 4.307, "c": 9.013}, "sites": [["Sr", "2g", 0, 0, 0.249], ["Zn", "1c", "1/3", "2/3", 0], ["Zn", "1f", "2/3", "1/3", 0.5], ["Ge", "1d", "1/3", "2/3", 0.5], ["Si", "1e", "2/3", "1/3", 0]], "relaxed_in": "r²SCAN", "starting_structure": "a calculated one from the Open Quantum Materials Database"}, "values": {"band_gap_eV": 0.0}, "ground_state": {"method": "r²SCAN", "program": "dft", "energy_above_hull_meV_per_atom": 1, "band_gap_eV": 0.0, "magnetic_order": "none"}, "notes_on_the_results": {"notes": ["The valence and conduction bands overlap, by at least 0.28 eV."]}, "run_times": {"this_property": ["HSE06 single point with band energies (6 atoms, 147 k-points, bands at 4 k-points): 53 s on 16 vCPUs (AMD EPYC)."]}}